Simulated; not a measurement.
{"formula": "BiMnIn2Se6", "space_group": "C2/c", "property": "magnetic moments under pressure", "method": {"name": "r²SCAN+rVV10, from cells of slightly less and more volume with the shape and atoms relaxed, at 0 K", "program": "dft", "known_error": "In our tests of r²SCAN on three strongly magnetic metals, the net moment's fall with pressure was within 12% of the measured one in two of them, but three times too small in YFe₂, and in 29 crystals whose d ln m/d ln V was 1 or more, another meta-GGA found no magnetic order in half, and typically differed by a factor of two in the rest."}, "notes": ["The values leave out spin–orbit coupling.", "The remaining notes are on the crystal's structure and ground state.", "Without a U, r²SCAN+rVV10 can turn an insulating sulfide or selenide with moments into a metal, as r²SCAN did GaV₄S₈ in our tests, though most such metals had no gap in HSE06 either.", "r²SCAN+rVV10 can give a metal moments that are too large, or that the real one lacks, and can choose the wrong order."], "structure": {"cell": {"a": 12.801, "b": 12.307, "c": 7.021, "beta": 101.39}, "sites": [["Bi", "4e", 0, 0.0953, 0.25], ["Mn", "4e", 0, 0.7395, 0.25], ["In", "8f", 0.1707, 0.4119, 0.2898], ["Se", "8f", 0.1182, 0.0995, 0.6484], ["Se", "8f", 0.1251, 0.2425, 0.0738], ["Se", "8f", 0.1329, 0.3976, 0.6383]], "relaxed_in": "r²SCAN+rVV10", "starting_structure": "a calculated one from the Alexandria database"}, "values": {"log_moment_slope_with_log_volume": 0.5, "hydrostatic_bulk_modulus_GPa": 48.5}, "ground_state": {"method": "r²SCAN+rVV10", "program": "dft", "energy_above_hull_meV_per_atom": 79, "magnetic_order": "ferromagnetic"}, "notes_on_the_results": {"notes": ["With 2% less and more volume (steps of 0.02 in ln V), and the shape and atoms relaxed, in the same magnetic order, the pressure changes by +1.01 and −0.93 GPa, which is a bulk modulus of 48.5 GPa. Each 1% of volume changes a by 0.41%, b by 0.31% and c by 0.25%, and the angles too.", "The integral of the spin density's size, which is 0.48 μB per atom, changes by −0.96% when squeezed and by +1.03% when stretched, so d ln m/d ln V is 0.50. The net moment doesn't change."]}, "run_times": {"this_property": ["r²SCAN+rVV10 relaxation in a fixed cell, 7 runs (20 atoms, 196 k-points, spin-polarised): from 92 s (3 steps) to 8.3 min (7 steps) on 16 vCPUs, summing to 26 min."]}}